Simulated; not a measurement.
{"formula": "AgPtF6", "space_group": "P-1", "property": "lattice thermal conductivity", "of": {"temperature_K": 600}, "method": {"name": "the phonons' Boltzmann equation with three-phonon, four-phonon and isotope scattering but none by spins, and wave-like tunnelling between branches, on forces from r²SCAN", "program": "The DFT code, phono3py 4.13 and FourPhonon 1.3, with our own scripts for the force constants", "known_error": "In our tests near 300 K, some in PBEsol, crystals that were too anharmonic for this method or had imaginary modes came out at 0.3 to 4 times the measured value."}, "notes": ["The crystal is taken as perfectly ordered, and any mixing of its elements on one kind of site, as in a solid solution, would usually lower the conductivity, and greatly if their masses differ widely.", "The forces are those of the ferromagnetic state that was calculated, at 0 K. Heat that the spins carry is left out, and so is their scattering of phonons. That scattering would lower the lattice's part, above all where the spins are disordered. In our test at 300 K, MnF₂, MnO and MnTe, and NiO and Fe₂O₃ with a U, came out at 0.7 to 1.4 times their measured conductivities, but Cr₂O₃ at 3.4 times.", "An element's sites are numbered in the order in which the structure lists them.", "Wavevectors q are in the reciprocal axes of the conventional cell.", "The values leave out spin–orbit coupling.", "The remaining notes are on the crystal's structure and ground state.", "The ground state's two gaps alone don't show whether spin–orbit coupling has inverted the bands.", "r²SCAN can choose the wrong magnetic order, or give one to a crystal that really has none."], "caution": "Some of these results are doubtful; see the notes after them.", "structure": {"cell": {"a": 5.009, "b": 5.062, "c": 10.194, "alpha": 77.09, "beta": 77.55, "gamma": 60.73}, "sites": [["Ag", "1a", 0, 0, 0], ["Ag", "1h", 0.5, 0.5, 0.5], ["Pt", "2i", 0.2013, 0.2867, 0.2497], ["F", "2i", 0.0796, 0.6653, 0.8677], ["F", "2i", 0.1356, 0.4332, 0.634], ["F", "2i", 0.1516, 0.9529, 0.3623], ["F", "2i", 0.2659, 0.6228, 0.1367], ["F", "2i", 0.4669, 0.9833, 0.8657], ["F", "2i", 0.49, 0.2275, 0.3667]], "relaxed_in": "r²SCAN", "starting_structure": "a calculated one from the Materials Cloud three-dimensional crystals database, as copied in the data set Massive Atomic Diversity"}, "values": {"conductivity_W_per_m_K": null}, "ground_state": {"method": "r²SCAN", "program": "dft", "energy_above_hull_meV_per_atom": 0, "magnetic_order": "ferromagnetic"}, "notes_on_the_results": {"notes": ["The conductivity isn't settled, since at 600 K the calculated widths of its phonons are on average 11.9% of their frequencies, and we trust this perturbation theory only up to 8%. Without four-phonon scattering, whose calculated rates are unsure once they are so high, the mean width would be 7.5%. The fitted force constants give no imaginary phonon.", "The solution itself came to 1.06 W/(m K), as a mean over directions. That and the figures below may be far off, and count as no values. In our tests, crystals that were too anharmonic mostly came out at 0.4 to 0.9 times their measured conductivities, but CuI at 4 times. The force constants were fitted to the forces in 142 randomly displaced supercells, without the long-range forces of Born charges, which couldn't be calculated.", "By direction, the solution came to 0.99 W/(m K) along a, 1.05 along b and 1.21 along c, and its principal values are 0.90, 1.06 and 1.21. The lowest lies 16° from the normal to b and c.", "The heat capacity is 2.89 MJ/(m³ K). In displacements as large as classical thermal motion's, the cubic forces are 24% of the harmonic ones. The strongest bonds set that figure, which says little of a loosely held atom. Over all the modes, most of which carry little heat, the phonons' widths are on average 11.9% of their frequencies, and would be 7.5% without four-phonon scattering. Four-phonon collisions make 26% of the scattering of those that carry the heat.", "Half of the heat is carried by phonons below 36 cm⁻¹, and nine tenths below 97, in a spectrum that reaches 605 and whose widest gap runs from 358 to 517. Half is carried by free paths of over 3.8 nm, in modes that hold 1.4% of the heat capacity. Half is carried by phonons that are faster than 1.8 km/s, and half by those that live longer than 2.3 ps. These medians follow whichever modes still carry the heat, so more scattering can raise them.", "By frequency, in steps of 20 cm⁻¹ from zero, the shares of the heat are 22, 34, 21, 10, 5, 2, 1, 1 and 1%, with 5% above 180. By branch, counted from the lowest at each wavevector, the first 6 carry 24, 25, 19, 6, 7 and 4%, and the other 42 together 17%.", "These are the 8 modes with the largest shares of the heat on this mesh of 405 wavevectors, each with its number of equivalent wavevectors, its frequency, speed and lifetime, and their joint share: branch 3 at q = (0, 0, 1/5), ×2, 21 cm⁻¹, 3.1 km/s, 12 ps, 2.8%; branch 2 at q = (0, 1/9, 0), ×2, 15 cm⁻¹, 2.8 km/s, 10 ps, 2.5%; branch 2 at q = (1/9, 0, 0), ×2, 14 cm⁻¹, 2.8 km/s, 9.8 ps, 2.3%; branch 1 at q = (0, 1/9, 0), ×2, 10 cm⁻¹, 2.0 km/s, 18 ps, 2.2%; branch 3 at q = (1/9, 1/9, 0), ×2, 24 cm⁻¹, 2.8 km/s, 7.3 ps, 1.7%; branch 1 at q = (0, 1/9, 1/5), ×2, 15 cm⁻¹, 2.4 km/s, 8.9 ps, 1.4%; branch 2 at q = (0, 0, 1/5), ×2, 13 cm⁻¹, 2.4 km/s, 9.5 ps, 1.4%; branch 3 at q = (1/9, 0, 0), ×2, 26 cm⁻¹, 3.1 km/s, 4.5 ps, 1.4%. The modes nearest Γ also stand for the longer waves that the mesh misses, so their shares, and those of the lowest frequencies, depend on the mesh. The four-phonon rates are sampled at random, so the lifetime and share of a mode that is scattered mostly that way can be far off.", "It would be 23% higher without four-phonon scattering, the same with one isotope of each element, and the same by relaxation times, which treat every collision as resisting the flow. Tunnelling between modes gives 44% of it, or 0.47 W/(m K), which is left out of the shares of the heat above. Our own correction for the longest sound waves, which phono3py's mesh samples poorly, gives 7% of the conductivity. In grains of 100 nm, whose walls scatter every phonon, it is 1.01 W/(m K), or 95% as much. Of the heat in those grains, tunnelling aside, half is carried below 39 cm⁻¹ and nine tenths below 103, and the lowest three branches carry 65%. With the bulk crystal's tunnelling, the conductivity within such a grain is 0.94 W/(m K) along a, 1.01 along b and 1.16 along c. Tunnelling isn't calculated again for the mean values without four-phonon scattering, with one isotope of each element and in grains, but is held at 0.47 W/(m K).", "By the fitted force constants, the lowest optical mode at Γ is 40 cm⁻¹, moving the atoms mostly along b, with 63% of its kinetic energy on Pt and 37% on F; and the lowest mode of the waves that double the cell, at q = (0, 0, 1/2), is 24 cm⁻¹, moving the atoms mostly along b, with 50% of its kinetic energy on Pt, 30% on F and 20% on Ag (20% on Ag1). Under 40 cm⁻¹ the fit can be off by tens of cm⁻¹, and can hide a weak instability.", "At 600 K its phonons are strongly damped. Heat then also shifts their frequencies, which is left out, and can change the value by a third or more.", "A separate calculation of its harmonic spectrum, by frozen waves, found no imaginary mode at its own wavevectors.", "The remaining notes are on the crystal's structure and ground state.", "Without a U, the gap in r²SCAN of a compound with moments on an open d shell can be several times too narrow."]}, "run_times": {"this_property": ["Drawing of randomly displaced supercells: 3 s on 4 vCPUs (Intel Xeon).", "r²SCAN single point, 146 runs (spin-polarised): from 40 s (48 atoms, 3×3×3 k-mesh) to 4.3 min (80 atoms, 30 k-points) on 16 vCPUs (AMD EPYC), summing to 3.9 h.", "PBEsol+U single point, 2 runs (16 atoms, 60 k-points, spin-polarised): 23 to 25 s each on 4 vCPUs (AMD EPYC).", "PBEsol+U single point (8 atoms, 840 k-points, spin-polarised): 31 s on 16 vCPUs (AMD EPYC).", "PBEsol+U search for the lowest filling of the orbitals (16 atoms, 12 k-points, spin-polarised, light settings): 70 s on 4 vCPUs (AMD EPYC).", "PBEsol+U relaxation, 3 runs (16 atoms, spin-polarised): from 32 s (96 k-points, 9 steps) to 59 s (400 k-points, 2 steps) on 16 vCPUs (AMD EPYC), summing to 2.4 min.", "PBEsol+U single point with band energies, 3 runs (8 atoms, 840 k-points, spin-polarised): from 23 s (bands at 52 k-points) to 29 s (bands at 532 k-points) on 16 vCPUs (AMD EPYC), summing to 78 s.", "phono3py and FourPhonon, phonon Boltzmann transport with three-phonon scattering and randomly sampled four-phonon processes, after a fit of force constants to given forces (16 atoms, 405 three-phonon q-points): 8.6 min on 16 vCPUs (AMD EPYC).", "Together these used 66 vCPU-hours."]}}